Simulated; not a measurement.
{"formula": "InTa3Se6", "space_group": "P6_3/mcm", "property": "optical response and colour of a metal", "method": {"name": "r²SCAN+rVV10", "program": "dft", "known_error": "In our tests on 21 metals, its reflectance near 633 nm missed the measured one by 4 percentage points in the median, but by 19 to 28 in copper, TiN and AuAl₂, and in an earlier test by 38 in VN."}, "notes": ["The spectrum is that of independent particles, without local fields or spin–orbit coupling. The free electrons' damping isn't calculated, but taken as 0.1 eV. The transitions between bands are smeared by 0.1 eV, and their lifetimes, which would smooth peaks and dips, are left out.", "A reflectance is a flat surface's at normal incidence, and the colour is that of its mirror reflection in daylight. They and ε are means over polarisations. The film is free-standing and has that mean ε, and the sunlight is AM1.5G. The sphere is far smaller than the wavelength, and a value for a range is a mean over photon energy.", "The lowest plasmon is taken as the first energy at which ε₁ rises through zero with an ε₂ under 2, or under 5 if that zero is sharp. The strongest peak of energy loss can lie far higher."], "values": {"unscreened_plasma_energy_of_free_electrons_eV": 2.73, "least_unscreened_plasma_energy_over_polarisations_eV": 1.89, "polarisation_of_plasmon_and_onset": "across c", "lowest_plasmon_eV": 0.97, "interband_onset_eV": null, "width_of_clear_window_above_plasmon_eV": 0.65, "reflectance_percent": {"450 nm": 34, "550 nm": 33, "633 nm": 31, "650 nm": 31}, "permittivity_at_633_nm": {"ε1": 11, "ε2": 3.4}, "interband_ε2": {"0.5 eV": 5.6, "0.75 eV": 1.3, "1 eV": 0.64, "1.25 eV": 0.44, "1.5 eV": 0.4, "2 eV": 3.6, "3 eV": 9.1, "5 eV": 11}, "colour_CIELAB": {"L*": 64, "a*": -2, "b*": -2, "C*": 3}, "sunlight_absorbed_by_an_opaque_piece_percent": 69, "daylight_through_a_10_nm_film_percent": 51, "width_of_hyperbolic_range_eV": 0.0, "absorption_of_a_small_sphere_in_water_um2_per_um3": {"400 to 700 nm": 7.3, "700 to 1350 nm": 2.5}, "mean_interband_ε2_from_800_to_2500_nm": 1.1}, "structure": {"cell": {"a": 5.992, "c": 15.98}, "sites": [["In", "2b", 0, 0, 0], ["Ta", "2a", 0, 0, 0.25], ["Ta", "4c", "1/3", "2/3", 0.25], ["Se", "12k", 0.3345, 0, 0.1464]], "relaxed_in": "r²SCAN+rVV10", "starting_structure": "a guess, made by putting other elements into another crystal's structure, and relaxing or resizing it with learned potentials"}, "ground_state": {"method": "r²SCAN+rVV10", "program": "dft", "energy_above_hull_meV_per_atom": 4, "magnetic_order": "none"}, "notes_on_the_results": {"notes": ["The free electrons' plasma energy is 2.73 eV (3.1 across c and 1.9 along c). The plasmon is given for light polarised across c, where the crystal conducts best. With the transitions between bands, the lowest plasmon lies at 0.97 eV, where that polarisation's ε₁ rises through zero and ε₂, with the free electrons' part, is 1.7. By axis, the lowest plasmons are: 0.97 eV across c and 0.81 eV along c.", "Up to 8 eV, the mean ε₂ of the transitions between bands has local peaks of 9.1 at 3.0 eV and 16 at 4.7 eV. For light polarised across c, the ε₂ of the transitions between bands is already over 1 at 0.3 eV, the lowest energy that is looked at, so no onset is given. But it falls under 1 higher up. Counting only energies below 5 eV, it stays there longest from 0.79 eV, and that stretch ends at 1.62 eV. It stays under 1 from the plasmon up to 1.62 eV, which is a clear window of 0.65 eV.", "At 633 nm, depending on the polarisation, it reflects 32% across c and 29% along c, a contrast of 3 points.", "Between 0.5 and 5 eV, a small sphere of it in water absorbs with its most prominent peak at 0.85 eV, where its cross-section for each volume is 27 μm² per μm³ and ε is −3.2 + 2.4i for the polarisation that absorbs most. By 5 eV that cross-section has risen further, to 41. The sphere's plasmon needs ε₁ near −3.5 and a small ε₂.", "From 5.34 eV to 6.20 eV, ε₁ is negative for one polarisation and positive for another, and that is the widest of several such stretches. But to count as hyperbolic it has to be larger in size than ε₂ in both, and no such range is 0.05 eV wide. Within that stretch it comes nearest at 5.52 eV, where ε is −0.95 + 8.7i across c and 3.4 + 11i along c."]}, "run_times": {"this_property": ["r²SCAN+rVV10 single point with independent-particle optics (20 atoms, 192 k-points, 317 bands, k·p interpolation between the k-points): 1.8 min on 16 vCPUs (Intel Xeon)."]}}